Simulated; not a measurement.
{"formula": "W3Mo", "space_group": "P2/m", "property": "surface energy and work function", "of": {"face": "(0 1 1)", "termination": "half a plane of Mo, with W at 0.84 Å beneath it as cut"}, "method": {"name": "r²SCAN on a slab", "program": "dft", "known_error": "In our r²SCAN tests, work functions were 0.2 eV too low on average and up to 0.7 (37 faces of 16 crystals), and five elements' mean surface energies within 21% of measurement; compounds' are untested."}, "notes": ["The surface stress is rough: in our test on one face of a metal, it went from 0.8 to 1.9 N/m with the mesh and the thickness.", "The cut leaves half of one plane on each side, and a face that ends in a whole plane can have very different values.", "The cut breaks 32.0 W–Mo (2.74 to 3.17 Å) and 32.0 W–W (2.74 to 3.17 Å) bonds per nm², for the two new faces together.", "The slab is bare and stoichiometric. A learned potential (PET-OMat) chose its cut and starting positions, from which r²SCAN relaxed it. A reconstruction may have been missed, and no other thickness was tried.", "The values leave out spin–orbit coupling."], "values": {"surface_energy_J_per_m2": 3.62, "work_function_eV": 4.36, "tensile_surface_stress_averaged_over_directions_N_per_m": 3.3, "outer_atoms_move_out_from_slab_middle_A": {"Mo": -0.2}}, "structure": {"cell": {"a": 2.741, "b": 4.474, "c": 5.249, "beta": 100.05}, "sites": [["W", "1a", 0, 0, 0], ["W", "2n", 0.2518, 0.5, 0.7501], ["Mo", "1g", 0.5, 0, 0.5]], "relaxed_in": "r²SCAN", "starting_structure": "a calculated one from the Alexandria database", "slab": {"atoms": 40, "thickness_A": 16.9, "surface_cell": {"a": 2.74, "b": 13.7, "gamma": 93.8}}}, "ground_state": {"method": "r²SCAN", "program": "dft", "energy_above_hull_meV_per_atom": 5, "magnetic_order": "none"}, "notes_on_the_results": {"notes": ["Another cut of this face gives 3.65 J/m², as the mean of its two sides."]}, "run_times": {"this_property": ["The learned potential PET-OMat, first guess at the structure, which DFT may not use (4 atoms): 10 s on 4 vCPUs (AMD EPYC).", "The learned potential PET-OMat, screening and relaxations of candidate slabs, 4 runs (at most 112 atoms): from 19 s (1 face) to 77 s (14 faces) on 16 vCPUs, summing to 2.6 min.", "r²SCAN relaxation in a fixed cell, 5 runs (cell with vacuum): from 22 s (12 atoms, 126 k-points, 5 steps) to 88 s (40 atoms, 42 k-points, 5 steps) on 16 vCPUs, summing to 4.2 min.", "r²SCAN single point, 10 runs: from 9 s (4 atoms, 3,300 k-points) to 78 s (40 atoms, 80 k-points, cell with vacuum) on 16 vCPUs (AMD EPYC), summing to 5.0 min.", "Together these used 3.2 vCPU-hours.", "These runs were for 5 cuts of its faces together."]}}